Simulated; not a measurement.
{"formula": "RbMgAsI6", "space_group": "P312", "property": "refractive index and optical absorption", "method": {"name": "r²SCAN with spin–orbit coupling, by independent particles, with the shift that would give HSE06's gap without the coupling, and without excitons, local fields or phonons", "program": "dft", "known_error": "In our tests it missed 15 measured gaps of compounds of Tl, Pb or Bi by 0.4 eV on average, mostly too low, and eight refractive indices were 4% too high."}, "notes": ["Each transition is smeared by 0.1 eV, which limits how well an onset is placed.", "The onsets share the error of HSE06's gap. In our tests on 150 semiconductors to which it gave 1 to 4 eV, HSE06 missed the measured gap by 0.3 eV on average, and was up to about 1 eV too narrow in ionic ones.", "The remaining notes are on the crystal's structure and ground state.", "The gap of a halide in r²SCAN+rVV10 is typically 25 to 35% too narrow, by our tests.", "With spin–orbit coupling a gap in r²SCAN+rVV10 is usually too narrow, so it needn't be nearer the real one than the gap without."], "structure": {"cell": {"a": 7.432, "c": 7.933}, "sites": [["Rb", "1a", 0, 0, 0], ["Mg", "1d", "1/3", "2/3", 0.5], ["As", "1f", "2/3", "1/3", 0.5], ["I", "6l", 0.3695, 0.003, 0.7104]], "relaxed_in": "r²SCAN+rVV10", "starting_structure": "a calculated one from the Alexandria database"}, "values": {"refractive_index_at_long_wavelengths": 2.26, "electronic_permittivity": 5.11, "refractive_index_at_589_nm": 2.5, "refractive_index_at_589_nm_by_polarisation": {"across c": 2.54, "along c": 2.41}, "birefringence_at_long_wavelengths": 0.078, "birefringence_at_589_nm": 0.134, "abbe_number": 5.8, "onset_of_direct_absorption_at_1_per_μm_eV": 2.97, "onset_above_band_gap_eV": 0.02, "onset_of_direct_absorption_at_10_per_μm_eV": 3.08, "direct_absorption_at_589_nm_per_μm": 0, "efficiency_of_an_ideal_solar_cell_0.5_μm_thick_by_direct_absorption_percent": 5.0}, "ground_state": {"method": "r²SCAN+rVV10", "program": "dft", "energy_above_hull_meV_per_atom": 56, "magnetic_order": "none"}, "notes_on_the_results": {"notes": ["Every transition is moved up by 0.48 eV, which without the coupling would make the least direct gap 3.25 eV, as in HSE06. The coupling narrows r²SCAN's least direct gap by 0.28 eV, to 2.49 eV, which the shift makes 2.97 eV. It narrows r²SCAN's band gap by 0.27 eV, and the same change turns the 3.22 eV in HSE06 into 2.95 eV.", "The polarisations' onsets lie close together: their spread, from where one reaches 1 per μm to where all do, is 0.07 eV.", "Up to 10 eV, the mean ε₂, smoothed by 0.1 eV, has peaks of 9.3 at 3.5 eV and 5.6 at 7.9 eV.", "Sunlight (AM1.5G) offers 2.1 mA/cm² above the band gap of 2.95 eV, of which a film 500 nm thick on a mirror, with no reflection at its front, absorbs 2.0. With only the radiative loss of a perfect absorber with that gap, a film's efficiency would be 5.0%.", "Without the coupling, by the same functional and shift, absorption would reach 1 per μm at 3.25 eV, which is 0.03 eV above its band gap of 3.22 eV; the index at 589 nm would be 2.46; the Abbe number would be 6.8; a film's efficiency would be 2.5%."]}, "run_times": {"this_property": ["r²SCAN single point, 2 runs (9 atoms): 11 s (3×3×3 k-mesh) and 23 s (5×5×5 k-mesh) on 4 vCPUs (Intel Xeon).", "r²SCAN single point with band energies, 3 runs (9 atoms, 3×3×3 k-mesh): from 29 s (bands at 40 k-points) to 30 s (bands at 36 k-points) on 4 vCPUs (Intel Xeon), summing to 88 s.", "HSE06 single point with band energies (9 atoms, 3×3×3 k-mesh, bands at 7 k-points): 71 s on 16 vCPUs (Intel Xeon).", "r²SCAN+SOC single point with band energies (9 atoms, 3×3×3 k-mesh, with a search for the band edges over many further k-points): 40 s on 16 vCPUs (Intel Xeon).", "r²SCAN+SOC single point with independent-particle optics (9 atoms, 4×4×4 k-mesh, 16×16×16 k-mesh for the optics, 262 bands): 24 min on 16 vCPUs (Intel Xeon).", "r²SCAN single point with independent-particle optics (9 atoms, 4×4×4 k-mesh, 16×16×16 k-mesh for the optics, 131 bands): 2.6 min on 16 vCPUs (Intel Xeon).", "r²SCAN single point with independent-particle optics (9 atoms, 4×4×4 k-mesh, 131 bands, k·p interpolation between the k-points): 91 s on 4 vCPUs (Intel Xeon).", "Together these used 7.8 vCPU-hours."]}}